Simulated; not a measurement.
{"formula": "Ba4IrAuBr2", "space_group": "P2/m", "property": "Mössbauer parameters", "of": {"nucleus": "193Ir"}, "method": {"name": "r²SCAN+rVV10", "program": "dft", "known_error": "These runs use's own PAW data, which differ from the ground state's."}, "notes": ["Spin–orbit coupling is left out, which can move the gradients at and beside Ir and Au. In our tests it moved some heavy elements' by next to nothing, and Bi's in Bi₂Se₃ by over half."], "structure": {"cell": {"a": 7.807, "b": 4.498, "c": 8.532, "beta": 107.2}, "sites": [["Ba", "2m", 0.241, 0, 0.7805], ["Ba", "2n", 0.2239, 0.5, 0.2128], ["Ir", "1a", 0, 0, 0], ["Au", "1e", 0.5, 0.5, 0], ["Br", "1f", 0, 0.5, 0.5], ["Br", "1g", 0.5, 0, 0.5]], "relaxed_in": "r²SCAN+rVV10", "starting_structure": "a calculated one from the Alexandria database"}, "values": {"sites": {"Ir": {"isomer_shift_mm_per_s": 3.05, "quadrupole_splitting_mm_per_s": -0.96, "Vzz_1e21_V_per_m2": -6.04, "asymmetry": 0.41, "Vzz_axis": "at 77° to its shortest bond (to Ba)"}}}, "ground_state": {"method": "r²SCAN+rVV10", "program": "dft", "energy_above_hull_meV_per_atom": 28, "magnetic_order": "none"}, "notes_on_the_results": {"notes": ["The parameters are for atoms at rest. Velocities are for the γ ray of 73 keV. The splitting has the sign of eQVzz, for the ground level's tabulated quadrupole moment Q of +751 mb (Stone, IAEA, INDC(NDS)-0833, 2021).", "By Löwdin's projections in the DFT code, Ir's d orbitals hold 8.39 electrons, and dxy + dx²−y² − (dxz + dyz)/2 − dz² is −0.03, with z along the axis of Vzz. These counts move charge from anions to cations, so they compare only between sites with like neighbours, and to about 0.03 electron. A positive imbalance makes Vzz more positive, but uneven p orbitals, which aren't counted, often outweigh it.", "The isomer shift is against Ir metal, from the density at the nucleus by a straight line that is fitted to the measured shifts of 7 sites. So few sites make the known error itself unsure, and five of them are complex ions, which we calculated in salts of our own choice."]}, "run_times": {"this_property": ["r²SCAN+rVV10 single point with electric field gradients (8 atoms, 1,430 k-points): 46 s on 16 vCPUs (Intel Xeon).", "r²SCAN+rVV10 single point with electric field gradients on a coarser k-mesh as a check (8 atoms, 672 k-points): 78 s on 4 vCPUs (Intel Xeon).", "r²SCAN+rVV10 single point (8 atoms, 320 k-points): 29 s on 16 vCPUs (Intel Xeon).", "Together these used 25 vCPU-minutes."]}}